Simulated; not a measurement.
{"formula": "LaC2", "space_group": "C2/c", "property": "Bader charges", "method": {"name": "r²SCAN, with Bader's analysis of the density", "program": "our DFT code", "known_error": "In our tests on over 100 crystals, our DFT code's and VASP's mean charges of an element differed by 0.01 e in the median, and by about 0.3 e at most, in perchlorates, where our DFT code's match a calculation with all the electrons."}, "notes": ["A Bader charge is not an oxidation state: in a salt it's usually smaller, and in an alloy it also counts how the atoms share the space.", "Our own script averages the atoms' charges, and gives any maximum of the density on a bond between two like atoms of a non-metal or metalloid to those atoms.", "Electrons between the atoms, as in an electride, count as an atom's unless the density has a maximum there."], "structure": {"cell": {"a": 6.865, "b": 4.402, "c": 7.116, "beta": 105.36}, "sites": [["La", "4e", 0, 0.1972, 0.25], ["C", "8f", 0.2055, 0.3636, 0.9501]], "relaxed_in": "r²SCAN", "starting_structure": "a calculated one from the Alexandria database"}, "values": {"mean_charges_e": {"La": 1.83, "C": -0.92}, "mean_basin_volumes_Å3": {"La": 20.9, "C": 15.5}}, "ground_state": {"method": "r²SCAN", "program": "our DFT code", "energy_above_hull_meV_per_atom": 0, "magnetic_order": "none"}, "run_times": {"this_property": ["Our DFT code, r²SCAN single point with Bader charges (6 atoms, 864 k-points): 17 s on 4 vCPUs (AMD EPYC)."]}}